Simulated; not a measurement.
{"formula": "MgCo6SbAs3", "space_group": "P-6m2", "property": "orbital make-up of the electronic states", "method": {"name": "r²SCAN, with Löwdin's projections of the states", "program": "our DFT code", "known_error": "In our tests on 61 crystals, our DFT code and VASP agreed within 0.05 eV on a centre and 1 point on a share nine times in ten, but another choice of orbitals often changes a share by 10 to 60% of itself, and typically moves a centre by 0.1 eV, or by 0.3 for an early metal's d and 0.7 for a metal's p."}, "notes": ["Our DFT code projects the states on free atoms' orbitals, made orthogonal by Löwdin's method, and our own script averages over energy, so counts and shares are approximate.", "A shell's centre is the mean energy of the middle 80% of its filled states, over all its element's atoms, and its marks are the means around their 10% and 90% points. Its count includes its share of the bonds, so a formally empty shell has one too.", "Energies are from the Fermi level, and states are counted down to −12 eV, or −17 for Sb 5s, Sb 5p, As 4s and As 4p. A shell may have gaps between its marks, so its centre is a mean and needn't be a level. Weight in a distant band can pull a mark far out, and the centre too.", "Densities of states are of both spins, and are converged to about 5%, except beside narrow peaks and in dips. Those at the Fermi level are averaged over about 0.1 eV, so beside a steep edge they take in its tail.", "The rest of the states lies in shells that aren't named, such as most elements' outer s, or in no orbital, as between the atoms. Most metals' empty p shells aren't projected on, so their neighbours' counts and shares take in part of that weight.", "These states are calculated without spin–orbit coupling, which would split Sb 5p.", "The remaining notes are on the crystal's structure and ground state.", "r²SCAN puts the magnetic metals Cr, Fe and Co too low in energy beside many of their compounds, so one that has been made can seem unstable, most of all where that element is among its competing phases.", "r²SCAN can give a metal moments that are too large, or that the real one lacks, and can choose the wrong order."], "caution": "The crystal's structure or ground state is in some doubt; see the notes after the results.", "values": {"filled_shells": {"Co 3d": {"electrons_per_atom": 8.0, "centre_eV": -1.97, "lower_mark_eV": -4.1, "upper_mark_eV": -0.7}, "Sb 5s": {"electrons_per_atom": 1.5, "centre_eV": -11.1, "lower_mark_eV": -12.2, "upper_mark_eV": -6.4}, "Sb 5p": {"electrons_per_atom": 3.7, "centre_eV": -4.99, "lower_mark_eV": -7.0, "upper_mark_eV": -2.5}, "As 4s": {"electrons_per_atom": 1.7, "centre_eV": -12.1, "lower_mark_eV": -13.4, "upper_mark_eV": -7.7}, "As 4p": {"electrons_per_atom": 3.9, "centre_eV": -4.54, "lower_mark_eV": -6.7, "upper_mark_eV": -1.7}}, "states_at_the_fermi_level_per_eV_per_atom": 0.39, "mean_states_per_eV_per_atom_in_ranges_from_the_fermi_level": {"−1.5 to 0 eV": 1.23, "−0.3 to 0 eV": 0.44, "0 to 0.3 eV": 0.48, "0 to 1.5 eV": 0.54}, "shares_at_the_fermi_level_percent": {"Co 3d": 75, "As 4p": 13, "Sb 5p": 4, "As 4s": 2, "Sb 5s": 1, "the rest": 6}, "states_at_the_fermi_level_per_eV_per_atom_of_its_element": {"Co 3d": 0.54, "Sb 5s": 0.027, "Sb 5p": 0.19, "As 4s": 0.026, "As 4p": 0.18}}, "structure": {"cell": {"a": 6.98, "c": 3.589}, "sites": [["Mg", "1a", 0, 0, 0], ["Co", "3j", 0.5429, 0.4571, 0], ["Co", "3k", 0.1932, 0.8068, 0.5], ["Sb", "1c", "1/3", "2/3", 0], ["As", "3k", 0.8183, 0.1817, 0.5]], "relaxed_in": "r²SCAN", "starting_structure": "a calculated one from the Open Quantum Materials Database"}, "ground_state": {"method": "r²SCAN", "program": "our DFT code", "energy_above_hull_meV_per_atom": 163, "magnetic_order": "antiferromagnetic", "kind_of_order_is_decided_in_this_method": false}, "notes_on_the_results": {"notes": ["Within 1.5 eV of the Fermi level the density of states, per eV and atom and averaged over about 0.1 eV, is highest (2.01) at the lower end of that range. Within 1.5 eV of the Fermi level it is lowest (0.39) at the Fermi level.", "The remaining notes are on the crystal's structure and ground state.", "The magnetic order is undecided, since the lowest states are too close to rank with confidence.", "In its magnetic order, a distortion shifts atoms by up to 0.02 Å, which is averaged out in the structure that is given."]}, "run_times": {"this_property": ["Our DFT code, r²SCAN single point with density of states (22 atoms, 150 k-points, 1,080-point k-mesh for the density of states, spin-polarised): 4.0 min on 16 vCPUs (AMD EPYC)."]}}